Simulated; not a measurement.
{"material": "amorphous Si₀.₆Al₀.₄O₁.₈ on Ge", "family": "amorphous insulators on silicon, germanium and other cubic channels", "design": {"channel": "Ge", "host": "Si", "guest": "Al", "share": 0.4, "nitrogen": 0}, "what": "one periodic stack of amorphous Si₀.₆Al₀.₄O₁.₈ and Ge(001), with two interfaces", "formula": "Al20Ge88O106Si30", "method": "A stack is periodic, with two abrupt interfaces on Ge(001), and has no native oxide, interlayer, hydrogen or fixed charge. The insulator has just enough extra anions to take the electrons of the faces' cut bonds. The insulator was melted and quenched between the faces by the learned potential PET-MAD, with every mass set to 25 u, under restraints that keep the channel whole, its back bonds free of anions, the anions apart and the film unpolarised. Then r²SCAN relaxed it for up to about eight steps at one k-point, with the channel's inner planes held, and lined up the two sides by the potentials at their atoms. The insulator's edges are medians over 6 cells of the glass alone, which PET-MAD quenched and r²SCAN relaxed. They are from PBE0 with 1/ε∞ of exact exchange, in one snapshot of PET-MAD's zero-point and 300 K vibrations. The channel's edges are HSE06's at r²SCAN's lattice, with the valence edge raised as spin–orbit coupling raises r²SCAN's. The code is our DFT code, but for the channel's lattice and spin–orbit shift and the glass's ε∞, which are VASP's.", "check_against_measurements": {"summary": "This method failed its check, against internal photoemission from one group on 12 channels and photoemission from seven groups on silicon. Between channels, a change in the insulator's conduction edge over the channel's valence edge was 0.68 eV off (root mean square), where 0.5 was allowed and predicting no change gives 0.70. A change of insulator was 0.69 eV off for electrons, against 0.64, and 0.87 for holes, against 0.92. Without silica, both were about twice as far off as predicting no change. Against internal photoemission, the conduction edges of insulators other than silica lay 0.5 eV too low on silicon, on average, and 0.5 eV too high on germanium. Barriers for holes were 0.7 eV too high on average, and Al₂O₃'s and HfO₂'s on silicon 0.9 to 2.3 eV too high. Nine of the alloy channels weren't compared, SiGe among them. The channel's gap, which the barrier for electrons subtracts, is unchecked, as are the density, the permittivity and the bonds.", "properties": {}}, "caveats": ["The potential feels no long-range field, and it sets where the ions near the interface end up, and so the interface's dipole. Melting eight pairs again in r²SCAN moved their mean barriers by up to 0.7 eV, and the standard errors leave that out.", "A stack has a gap if r²SCAN gives it over 0.3 eV at its one k-point. The others are averaged in, and the mean is unsound if they are the majority.", "By our own rule, a cell is partly crystallised if its cations' strongest Bragg peak is over half a perfect crystal's. Glassy ones have 0.15 to 0.4 of it, and some lie between.", "The hybrid's gaps of these glasses can miss those of real films by about 2 eV either way. Silica's is 9.9 eV against a measured 8.9 (Afanas'ev and Stesmans, 2000)."], "this_stack": {"electron_barrier_ev": 4.352, "hole_barrier_ev": 3.739, "r2scan_gap_at_one_k_point_ev": 0.66}, "mean_of_all_stacks": {"electron_barrier_ev": 4.495, "hole_barrier_ev": 3.595, "percent_with_a_gap": 70.0}, "partly_crystallised": false, "strongest_bragg_peak_of_the_cations": 0.229, "mean_atom_of_the_channel_faces": {"bonds_to_insulator_anions": 2.062, "bonds_to_insulator_cations": 0.062, "bonds_along_the_face": 0.0, "share_with_under_four_bonds": 0.0}, "largest_force_left_ev_angstrom": 0.071, "quench_ps": 13.8, "structure_from_learned_potential": {"lattice_angstrom": [[11.361, 0.0, 0.0], [0.0, 11.361, 0.0], [0.0, 0.0, 31.601]], "sites_fractional": [["Ge", 0.0126, 0.0211, 0.4458], ["Ge", 0.2231, 0.223, 0.4613], ["Ge", 0.9619, 0.4657, 0.4501], ["Ge", 0.2907, 0.7722, 0.4564], ["Ge", 0.4999, 0.9773, 0.4444], ["Ge", 0.7497, 0.2701, 0.4464], ["Ge", 0.5368, 0.5271, 0.4544], ["Ge", 0.7476, 0.7339, 0.4572], ["Ge", 0.1243, 0.3683, 0.4105], ["Ge", 0.3759, 0.1298, 0.4106], ["Ge", 0.1325, 0.8711, 0.4096], ["Ge", 0.385, 0.6243, 0.4091], ["Ge", 0.6253, 0.3888, 0.4024], ["Ge", 0.8705, 0.1303, 0.4036], ["Ge", 0.636, 0.8615, 0.4038], ["Ge", 0.8749, 0.6231, 0.4068], ["Ge", 0.0013, 0.2522, 0.3603], ["Ge", 0.2525, 0.0017, 0.3627], ["Ge", 0.0035, 0.7496, 0.3628], ["Ge", 0.2504, 0.4997, 0.3645], ["Ge", 0.4982, 0.2534, 0.3621], ["Ge", 0.7506, 0.9988, 0.3603], ["Ge", 0.5006, 0.7465, 0.3598], ["Ge", 0.753, 0.5062, 0.3585], ["Ge", 0.125, 0.125, 0.3146], ["Ge", 0.375, 0.375, 0.3146], ["Ge", 0.125, 0.625, 0.3146], ["Ge", 0.375, 0.875, 0.3146], ["Ge", 0.625, 0.125, 0.3146], ["Ge", 0.875, 0.375, 0.3146], ["Ge", 0.625, 0.625, 0.3146], ["Ge", 0.875, 0.875, 0.3146], ["Ge", 0.0, 0.0, 0.2696], ["Ge", 0.25, 0.25, 0.2696], ["Ge", 0.0, 0.5, 0.2696], ["Ge", 0.25, 0.75, 0.2696], ["Ge", 0.5, 0.0, 0.2696], ["Ge", 0.75, 0.25, 0.2696], ["Ge", 0.5, 0.5, 0.2696], ["Ge", 0.75, 0.75, 0.2696], ["Ge", 0.125, 0.375, 0.2247], ["Ge", 0.375, 0.125, 0.2247], ["Ge", 0.125, 0.875, 0.2247], ["Ge", 0.375, 0.625, 0.2247], ["Ge", 0.625, 0.375, 0.2247], ["Ge", 0.875, 0.125, 0.2247], ["Ge", 0.625, 0.875, 0.2247], ["Ge", 0.875, 0.625, 0.2247], ["Ge", 0.0, 0.25, 0.1798], ["Ge", 0.25, 0.0, 0.1798], ["Ge", 0.0, 0.75, 0.1798], ["Ge", 0.25, 0.5, 0.1798], ["Ge", 0.5, 0.25, 0.1798], ["Ge", 0.75, 0.0, 0.1798], ["Ge", 0.5, 0.75, 0.1798], ["Ge", 0.75, 0.5, 0.1798], ["Ge", 0.125, 0.125, 0.1348], ["Ge", 0.375, 0.375, 0.1348], ["Ge", 0.125, 0.625, 0.1348], ["Ge", 0.375, 0.875, 0.1348], ["Ge", 0.625, 0.125, 0.1348], ["Ge", 0.875, 0.375, 0.1348], ["Ge", 0.625, 0.625, 0.1348], ["Ge", 0.875, 0.875, 0.1348], ["Ge", 0.0068, 0.9958, 0.0928], ["Ge", 0.2482, 0.2521, 0.0883], ["Ge", 0.0067, 0.4945, 0.0876], ["Ge", 0.257, 0.7435, 0.0893], ["Ge", 0.5069, 0.9923, 0.0885], ["Ge", 0.7594, 0.2438, 0.0904], ["Ge", 0.509, 0.4892, 0.0912], ["Ge", 0.7494, 0.7535, 0.0905], ["Ge", 0.1378, 0.3813, 0.0378], ["Ge", 0.3784, 0.1173, 0.0474], ["Ge", 0.1368, 0.8793, 0.0487], ["Ge", 0.3841, 0.6093, 0.0471], ["Ge", 0.6456, 0.3749, 0.0459], ["Ge", 0.8915, 0.1224, 0.0483], ["Ge", 0.636, 0.874, 0.0403], ["Ge", 0.8832, 0.6368, 0.0485], ["Ge", 0.028, 0.2199, 0.9989], ["Ge", 0.245, 0.0095, 0.0006], ["Ge", 0.9947, 0.78, 0.0061], ["Ge", 0.302, 0.4823, 0.9879], ["Ge", 0.509, 0.2467, 0.0083], ["Ge", 0.7893, 0.9861, 0.0009], ["Ge", 0.5284, 0.7142, 0.0038], ["Ge", 0.7626, 0.518, 0.0024], ["Si", 0.9691, 0.572, 0.7152], ["O", 0.6385, 0.6118, 0.9725], ["O", 0.9208, 0.3847, 0.8846], ["O", 0.2098, 0.4561, 0.865], ["O", 0.8899, 0.2979, 0.6709], ["O", 0.3597, 0.3025, 0.8999], ["Si", 0.0016, 0.9323, 0.8675], ["O", 0.0362, 0.9438, 0.8199], ["O", 0.4553, 0.3606, 0.7487], ["Al", 0.7385, 0.3182, 0.671], ["O", 0.0066, 0.5318, 0.4976], ["O", 0.5504, 0.2169, 0.9528], ["O", 0.8602, 0.0889, 0.6187], ["O", 0.3921, 0.5433, 0.943], ["O", 0.4361, 0.0645, 0.8977], ["O", 0.6651, 0.2423, 0.6222], ["Si", 0.4841, 0.3377, 0.799], ["Si", 0.3178, 0.375, 0.6329], ["O", 0.9912, 0.2382, 0.7456], ["O", 0.1052, 0.9569, 0.7173], ["Si", 0.5633, 0.6649, 0.6097], ["Si", 0.1024, 0.7058, 0.9172], ["O", 0.0568, 0.8268, 0.8941], ["O", 0.0522, 0.7973, 0.516], ["O", 0.1993, 0.4313, 0.9496], ["O", 0.8984, 0.8853, 0.981], ["O", 0.2495, 0.5963, 0.8001], ["O", 0.5267, 0.6797, 0.8114], ["O", 0.3667, 0.7676, 0.6619], ["Si", 0.1182, 0.1624, 0.8704], ["Si", 0.6058, 0.6615, 0.7693], ["O", 0.2699, 0.5042, 0.6411], ["O", 0.9122, 0.4555, 0.7377], ["Al", 0.4226, 0.6512, 0.6891], ["Si", 0.1948, 0.6611, 0.7585], ["O", 0.8612, 0.4764, 0.5629], ["Al", 0.5273, 0.7643, 0.8555], ["Al", 0.1129, 0.2479, 0.777], ["O", 0.9381, 0.2092, 0.9548], ["O", 0.9192, 0.8584, 0.7502], ["O", 0.5155, 0.9388, 0.681], ["O", 0.8493, 0.3477, 0.8062], ["O", 0.6935, 0.7899, 0.7655], ["O", 0.2935, 0.9531, 0.9514], ["O", 0.8472, 0.1727, 0.8667], ["O", 0.722, 0.4451, 0.6332], ["Al", 0.2102, 0.0871, 0.6251], ["O", 0.6291, 0.8692, 0.8429], ["O", 0.1372, 0.2608, 0.9059], ["O", 0.2454, 0.7515, 0.5853], ["Si", 0.3839, 0.6823, 0.9234], ["O", 0.112, 0.7412, 0.6763], ["O", 0.3932, 0.884, 0.4687], ["O", 0.2494, 0.2562, 0.5152], ["O", 0.7371, 0.878, 0.6806], ["Si", 0.904, 0.3209, 0.7206], ["O", 0.086, 0.0669, 0.5934], ["O", 0.7555, 0.0605, 0.9513], ["O", 0.0488, 0.522, 0.6772], ["Si", 0.9632, 0.0017, 0.6047], ["O", 0.294, 0.4586, 0.5527], ["Si", 0.2044, 0.0681, 0.717], ["O", 0.1858, 0.7977, 0.7702], ["O", 0.8574, 0.4708, 0.964], ["O", 0.8161, 0.7778, 0.5051], ["O", 0.583, 0.7972, 0.6224], ["Si", 0.7662, 0.0505, 0.8516], ["Al", 0.7272, 0.1149, 0.5972], ["O", 0.5157, 0.5839, 0.6472], ["O", 0.6387, 0.2384, 0.4843], ["Al", 0.6013, 0.0796, 0.9283], ["O", 0.6021, 0.0096, 0.4846], ["Si", 0.6542, 0.9084, 0.7941], ["Si", 0.6273, 0.904, 0.6514], ["O", 0.0158, 0.6025, 0.905], ["O", 0.4759, 0.4666, 0.4989], ["O", 0.2065, 0.9344, 0.6468], ["Si", 0.5887, 0.3687, 0.6199], ["Si", 0.0955, 0.8771, 0.6708], ["Al", 0.3768, 0.166, 0.8621], ["O", 0.6907, 0.633, 0.5881], ["O", 0.2367, 0.1137, 0.8526], ["O", 0.0601, 0.6179, 0.7521], ["O", 0.4129, 0.3608, 0.9848], ["O", 0.7529, 0.3147, 0.7294], ["Al", 0.4754, 0.0134, 0.5817], ["Si", 0.927, 0.8636, 0.5197], ["Si", 0.2263, 0.371, 0.9043], ["Si", 0.9982, 0.4941, 0.5476], ["O", 0.508, 0.1278, 0.547], ["O", 0.1163, 0.1133, 0.4712], ["Al", 0.0571, 0.8825, 0.7679], ["Si", 0.2634, 0.4637, 0.8162], ["O", 0.8624, 0.6593, 0.7042], ["Si", 0.2118, 0.3436, 0.5536], ["Al", 0.892, 0.5151, 0.9108], ["O", 0.7597, 0.5949, 0.8994], ["Al", 0.3582, 0.9179, 0.6617], ["O", 0.42, 0.7563, 0.9665], ["O", 0.6197, 0.3548, 0.8077], ["O", 0.3547, 0.3097, 0.6761], ["O", 0.412, 0.8256, 0.8919], ["O", 0.5442, 0.9673, 0.7717], ["Si", 0.6207, 0.124, 0.5152], ["Si", 0.6342, 0.5699, 0.9187], ["Al", 0.1391, 0.7118, 0.5481], ["O", 0.2752, 0.6157, 0.7165], ["Si", 0.3626, 0.7584, 0.5573], ["O", 0.4472, 0.3819, 0.6055], ["Si", 0.4719, 0.2936, 0.7046], ["O", 0.8585, 0.9619, 0.8797], ["O", 0.9138, 0.9133, 0.5672], ["O", 0.0393, 0.2291, 0.8327], ["O", 0.598, 0.4348, 0.9181], ["O", 0.1402, 0.1155, 0.9859], ["Al", 0.4823, 0.0229, 0.7267], ["O", 0.4606, 0.6456, 0.5692], ["O", 0.6981, 0.5569, 0.7714], ["O", 0.4018, 0.4353, 0.8229], ["O", 0.6194, 0.007, 0.6135], ["O", 0.4446, 0.211, 0.8176], ["O", 0.1945, 0.3701, 0.7881], ["O", 0.5362, 0.9553, 0.9526], ["O", 0.072, 0.3726, 0.5535], ["O", 0.516, 0.1643, 0.7135], ["Si", 0.9079, 0.2975, 0.8464], ["Al", 0.1765, 0.602, 0.6689], ["Si", 0.4157, 0.9429, 0.9246], ["O", 0.8566, 0.3637, 0.4709], ["O", 0.0595, 0.6007, 0.5717], ["O", 0.922, 0.9727, 0.4866], ["O", 0.2851, 0.719, 0.5121], ["O", 0.6404, 0.6311, 0.476], ["Al", 0.8144, 0.7968, 0.7196], ["O", 0.7573, 0.0101, 0.8034], ["O", 0.5233, 0.6637, 0.729], ["O", 0.3679, 0.0425, 0.6202], ["Al", 0.4479, 0.4787, 0.5524], ["O", 0.4358, 0.8768, 0.559], ["O", 0.197, 0.1286, 0.7624], ["Al", 0.4779, 0.3539, 0.9316], ["O", 0.5739, 0.3583, 0.6746], ["O", 0.9795, 0.9142, 0.6459], ["Si", 0.7392, 0.5012, 0.5853], ["O", 0.094, 0.7247, 0.9687], ["O", 0.2415, 0.2833, 0.6017], ["O", 0.1846, 0.1463, 0.6759], ["O", 0.3317, 0.9968, 0.7141], ["Al", 0.7336, 0.4089, 0.7765], ["O", 0.5279, 0.6565, 0.8992], ["O", 0.6531, 0.0857, 0.8774], ["O", 0.2445, 0.6865, 0.9102], ["O", 0.616, 0.429, 0.5697], ["O", 0.7365, 0.1123, 0.5432], ["Al", 0.8887, 0.1057, 0.9195], ["O", 0.0382, 0.0594, 0.8941]]}, "structure_after_r2scan": {"lattice_angstrom": [[11.361, 0.0, 0.0], [0.0, 11.361, 0.0], [0.0, 0.0, 31.601]], "sites_fractional": [["Ge", 0.0086, 0.0202, 0.4425], ["Ge", 0.2162, 0.2244, 0.457], ["Ge", 0.9559, 0.4679, 0.447], ["Ge", 0.285, 0.7751, 0.4516], ["Ge", 0.4961, 0.9804, 0.4419], ["Ge", 0.7465, 0.2701, 0.4426], ["Ge", 0.5297, 0.5271, 0.4503], ["Ge", 0.7399, 0.7349, 0.4526], ["Ge", 0.1196, 0.3707, 0.4092], ["Ge", 0.3738, 0.133, 0.4098], ["Ge", 0.1274, 0.8713, 0.4076], ["Ge", 0.3804, 0.6259, 0.4068], ["Ge", 0.6222, 0.3891, 0.4002], ["Ge", 0.868, 0.1299, 0.4018], ["Ge", 0.6318, 0.8657, 0.402], ["Ge", 0.8709, 0.6245, 0.4046], ["Ge", 0.9996, 0.252, 0.3591], ["Ge", 0.252, 0.0019, 0.3619], ["Ge", 0.0021, 0.7487, 0.3609], ["Ge", 0.2485, 0.4989, 0.3627], ["Ge", 0.4968, 0.2524, 0.3606], ["Ge", 0.7498, 0.9985, 0.3585], ["Ge", 0.4997, 0.7468, 0.3584], ["Ge", 0.7515, 0.5055, 0.3569], ["Ge", 0.125, 0.125, 0.3146], ["Ge", 0.375, 0.375, 0.3146], ["Ge", 0.125, 0.625, 0.3146], ["Ge", 0.375, 0.875, 0.3146], ["Ge", 0.625, 0.125, 0.3146], ["Ge", 0.875, 0.375, 0.3146], ["Ge", 0.625, 0.625, 0.3146], ["Ge", 0.875, 0.875, 0.3146], ["Ge", 0.0, 0.0, 0.2696], ["Ge", 0.25, 0.25, 0.2696], ["Ge", 0.0, 0.5, 0.2696], ["Ge", 0.25, 0.75, 0.2696], ["Ge", 0.5, 0.0, 0.2696], ["Ge", 0.75, 0.25, 0.2696], ["Ge", 0.5, 0.5, 0.2696], ["Ge", 0.75, 0.75, 0.2696], ["Ge", 0.125, 0.375, 0.2247], ["Ge", 0.375, 0.125, 0.2247], ["Ge", 0.125, 0.875, 0.2247], ["Ge", 0.375, 0.625, 0.2247], ["Ge", 0.625, 0.375, 0.2247], ["Ge", 0.875, 0.125, 0.2247], ["Ge", 0.625, 0.875, 0.2247], ["Ge", 0.875, 0.625, 0.2247], ["Ge", 0.0, 0.25, 0.1798], ["Ge", 0.25, 0.0, 0.1798], ["Ge", 0.0, 0.75, 0.1798], ["Ge", 0.25, 0.5, 0.1798], ["Ge", 0.5, 0.25, 0.1798], ["Ge", 0.75, 0.0, 0.1798], ["Ge", 0.5, 0.75, 0.1798], ["Ge", 0.75, 0.5, 0.1798], ["Ge", 0.125, 0.125, 0.1348], ["Ge", 0.375, 0.375, 0.1348], ["Ge", 0.125, 0.625, 0.1348], ["Ge", 0.375, 0.875, 0.1348], ["Ge", 0.625, 0.125, 0.1348], ["Ge", 0.875, 0.375, 0.1348], ["Ge", 0.625, 0.625, 0.1348], ["Ge", 0.875, 0.875, 0.1348], ["Ge", 0.0041, 0.9977, 0.0922], ["Ge", 0.2461, 0.2531, 0.0878], ["Ge", 0.0031, 0.4973, 0.0869], ["Ge", 0.2553, 0.7446, 0.0891], ["Ge", 0.5036, 0.9942, 0.0881], ["Ge", 0.7553, 0.2471, 0.0899], ["Ge", 0.5051, 0.492, 0.0905], ["Ge", 0.7468, 0.755, 0.0899], ["Ge", 0.1301, 0.3794, 0.0367], ["Ge", 0.3718, 0.1158, 0.0455], ["Ge", 0.1318, 0.8782, 0.0473], ["Ge", 0.3768, 0.6077, 0.0452], ["Ge", 0.638, 0.3761, 0.0438], ["Ge", 0.8847, 0.1229, 0.0473], ["Ge", 0.6285, 0.8729, 0.0386], ["Ge", 0.8757, 0.6364, 0.0461], ["Ge", 0.0188, 0.2199, 0.9977], ["Ge", 0.2335, 0.0126, 0.9984], ["Ge", 0.9863, 0.782, 0.0043], ["Ge", 0.2868, 0.4807, 0.9866], ["Ge", 0.4972, 0.2508, 0.0069], ["Ge", 0.7827, 0.9862, 0.9998], ["Ge", 0.5148, 0.7161, 0.0016], ["Ge", 0.7485, 0.522, 0.9995], ["Si", 0.9461, 0.5772, 0.712], ["O", 0.6225, 0.6144, 0.9693], ["O", 0.9031, 0.3879, 0.8806], ["O", 0.1927, 0.4582, 0.8627], ["O", 0.8679, 0.3052, 0.6674], ["O", 0.3434, 0.3021, 0.8964], ["Si", 0.9835, 0.9335, 0.8635], ["O", 0.0202, 0.9478, 0.816], ["O", 0.431, 0.3654, 0.7449], ["Al", 0.7168, 0.3259, 0.6685], ["O", 0.9884, 0.5419, 0.4944], ["O", 0.5386, 0.2157, 0.9513], ["O", 0.8435, 0.0945, 0.6156], ["O", 0.3712, 0.5502, 0.9428], ["O", 0.4162, 0.0652, 0.8932], ["O", 0.6452, 0.2511, 0.6192], ["Si", 0.4622, 0.3419, 0.7952], ["Si", 0.2991, 0.3803, 0.6285], ["O", 0.9715, 0.2444, 0.7415], ["O", 0.0873, 0.9594, 0.7123], ["Si", 0.5464, 0.6729, 0.6061], ["Si", 0.0859, 0.7084, 0.9137], ["O", 0.0398, 0.8289, 0.8901], ["O", 0.0396, 0.8047, 0.5127], ["O", 0.186, 0.4262, 0.9474], ["O", 0.8912, 0.8876, 0.9789], ["O", 0.2262, 0.5986, 0.7968], ["O", 0.5058, 0.6842, 0.808], ["O", 0.3513, 0.7756, 0.6589], ["Si", 0.0998, 0.1636, 0.866], ["Si", 0.586, 0.6663, 0.7662], ["O", 0.2477, 0.5079, 0.6367], ["O", 0.8884, 0.4613, 0.7347], ["Al", 0.4035, 0.6581, 0.6858], ["Si", 0.1746, 0.6641, 0.7551], ["O", 0.8458, 0.4851, 0.5603], ["Al", 0.5063, 0.7663, 0.8529], ["Al", 0.0917, 0.2508, 0.7737], ["O", 0.9289, 0.2155, 0.953], ["O", 0.9002, 0.8658, 0.7463], ["O", 0.4976, 0.9492, 0.6764], ["O", 0.8266, 0.3466, 0.8031], ["O", 0.6728, 0.796, 0.7621], ["O", 0.2796, 0.9563, 0.949], ["O", 0.8294, 0.1739, 0.8648], ["O", 0.704, 0.4534, 0.6306], ["Al", 0.1913, 0.0892, 0.6201], ["O", 0.606, 0.8731, 0.8394], ["O", 0.1197, 0.2616, 0.9012], ["O", 0.2336, 0.7599, 0.5806], ["Si", 0.3661, 0.6864, 0.9222], ["O", 0.0941, 0.7434, 0.6705], ["O", 0.3858, 0.8873, 0.4633], ["O", 0.2375, 0.2639, 0.5105], ["O", 0.7187, 0.8848, 0.6767], ["Si", 0.8821, 0.3263, 0.7173], ["O", 0.0677, 0.0712, 0.588], ["O", 0.748, 0.0607, 0.9494], ["O", 0.0245, 0.5256, 0.6738], ["Si", 0.9451, 0.0071, 0.6006], ["O", 0.279, 0.4675, 0.5468], ["Si", 0.1839, 0.0729, 0.7119], ["O", 0.1664, 0.8014, 0.7656], ["O", 0.8383, 0.4749, 0.9598], ["O", 0.8054, 0.7817, 0.5004], ["O", 0.5639, 0.8063, 0.618], ["Si", 0.7484, 0.0506, 0.8494], ["Al", 0.7108, 0.1251, 0.5946], ["O", 0.496, 0.5915, 0.643], ["O", 0.6278, 0.2369, 0.4775], ["Al", 0.5945, 0.0801, 0.9279], ["O", 0.597, 0.0095, 0.4829], ["Si", 0.6317, 0.9142, 0.791], ["Si", 0.6096, 0.9123, 0.6474], ["O", 0.9975, 0.6059, 0.9016], ["O", 0.466, 0.47, 0.4951], ["O", 0.189, 0.9377, 0.6418], ["Si", 0.5697, 0.3789, 0.6169], ["Si", 0.0784, 0.8795, 0.666], ["Al", 0.358, 0.1658, 0.8579], ["O", 0.6751, 0.6415, 0.5852], ["O", 0.2173, 0.1164, 0.847], ["O", 0.0394, 0.6227, 0.748], ["O", 0.3997, 0.3602, 0.9818], ["O", 0.7316, 0.3191, 0.7262], ["Al", 0.4596, 0.0203, 0.5768], ["Si", 0.9133, 0.8692, 0.5159], ["Si", 0.2101, 0.3708, 0.9015], ["Si", 0.983, 0.5024, 0.5443], ["O", 0.4929, 0.1331, 0.5413], ["O", 0.1168, 0.1088, 0.4667], ["Al", 0.0387, 0.8878, 0.7637], ["Si", 0.2421, 0.4666, 0.8136], ["O", 0.8412, 0.6666, 0.7008], ["Si", 0.1976, 0.3519, 0.5485], ["Al", 0.8731, 0.5186, 0.9069], ["O", 0.7385, 0.5944, 0.8952], ["Al", 0.341, 0.9249, 0.6573], ["O", 0.407, 0.7619, 0.9645], ["O", 0.5976, 0.3602, 0.8033], ["O", 0.3364, 0.313, 0.6711], ["O", 0.396, 0.8286, 0.8898], ["O", 0.5232, 0.9725, 0.7674], ["Si", 0.6094, 0.1292, 0.5115], ["Si", 0.6141, 0.5704, 0.916], ["Al", 0.1266, 0.7181, 0.5444], ["O", 0.2547, 0.6191, 0.7127], ["Si", 0.35, 0.7659, 0.5525], ["O", 0.429, 0.3901, 0.6013], ["Si", 0.452, 0.3004, 0.7008], ["O", 0.8408, 0.9587, 0.8745], ["O", 0.8937, 0.921, 0.5626], ["O", 0.018, 0.2293, 0.8287], ["O", 0.5763, 0.4358, 0.9157], ["O", 0.1304, 0.1182, 0.9821], ["Al", 0.4633, 0.0309, 0.7226], ["O", 0.4472, 0.6531, 0.5645], ["O", 0.6794, 0.5625, 0.7684], ["O", 0.381, 0.4398, 0.819], ["O", 0.6033, 0.0146, 0.6089], ["O", 0.4232, 0.2145, 0.8131], ["O", 0.1729, 0.3727, 0.7855], ["O", 0.5216, 0.9591, 0.9495], ["O", 0.0574, 0.3803, 0.5476], ["O", 0.4989, 0.1716, 0.709], ["Si", 0.8879, 0.2988, 0.8431], ["Al", 0.1541, 0.6019, 0.6659], ["Si", 0.4009, 0.9474, 0.9216], ["O", 0.8539, 0.3621, 0.4671], ["O", 0.0465, 0.6078, 0.5683], ["O", 0.9108, 0.9773, 0.4821], ["O", 0.2734, 0.7245, 0.5073], ["O", 0.6335, 0.6317, 0.4706], ["Al", 0.7934, 0.804, 0.7167], ["O", 0.7344, 0.0162, 0.8006], ["O", 0.5048, 0.6673, 0.7255], ["O", 0.3492, 0.0474, 0.6145], ["Al", 0.4333, 0.4857, 0.5482], ["O", 0.4225, 0.8848, 0.5529], ["O", 0.1751, 0.1328, 0.7572], ["Al", 0.4624, 0.347, 0.929], ["O", 0.5533, 0.3682, 0.6714], ["O", 0.9632, 0.9169, 0.6406], ["Si", 0.7236, 0.5095, 0.583], ["O", 0.0805, 0.7278, 0.965], ["O", 0.2256, 0.2905, 0.5962], ["O", 0.1641, 0.15, 0.6704], ["O", 0.3132, 0.0054, 0.7089], ["Al", 0.7139, 0.4139, 0.7735], ["O", 0.5073, 0.6566, 0.8963], ["O", 0.637, 0.0859, 0.8762], ["O", 0.2283, 0.6914, 0.9064], ["O", 0.6002, 0.4381, 0.5667], ["O", 0.7232, 0.1281, 0.5407], ["Al", 0.8767, 0.1138, 0.918], ["O", 0.0197, 0.0611, 0.8903]]}, "definitions": "The barrier for holes is the channel's valence edge less the insulator's, and that for electrons is the insulator's conduction edge less the channel's. By our own rule, the glass's valence edge passes over one filled level for every 20 anions, which in oxides usually puts it 0.2 to 0.7 eV under the highest, and with nitrogen can put it further. Its conduction edge passes over up to as many empty levels that are spread over fewer than ten atoms.", "run_times": ["r²SCAN and HSE06 on the channel's crystal in our DFT code (8 atoms): 44 s on 16 vCPUs (Intel Xeon).", "melt, quench and vibrations of the glass with PET-MAD, 6 runs (112 atoms): 2,626 to 3,510 s each on 4 vCPUs (AMD EPYC).", "r²SCAN relaxation of the glass in our DFT code, 6 runs (112 atoms): 91 to 248 s each on 16 vCPUs (AMD EPYC, Intel Xeon).", "levels of the glass in our DFT code, once with HSE06 and twice with dielectric-dependent PBE0, 6 runs (112 atoms): 170 to 353 s each on 16 vCPUs (AMD EPYC, Intel Xeon).", "melt and quench of the insulator on the channel with PET-MAD, 10 runs (244 atoms): 674 to 1,602 s each on 16 vCPUs (AMD EPYC, Intel Xeon).", "r²SCAN relaxation of the stack in our DFT code, 10 runs (244 atoms): 196 to 440 s each on 16 vCPUs (AMD EPYC, Intel Xeon)."]}